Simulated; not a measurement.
{"fragment": "CH2OH", "formula": "CH3O", "face": "CoSi₂(110)", "about": "Part of a network of reactions for the thermal atomic layer deposition of CoSi2 on itself. The slab was cut from the crystal at rev-vdW-DF2's lattice (a = 5.349 Å), and is 7.6 Å thick, with its lowest 60% of atoms held and Co and Si outermost. In rev-vdW-DF2 its surface energy is 16% above that of the lowest face that was tried, (111), at chemical potentials midway between those of the film's equilibria with its two neighbouring solids. In rev-vdW-DF2's tests of this slab with Cl, CO and an adatom, a finer k-mesh than the energies' moved an energy of adsorption by up to 0.03 eV (1.8%), a wider cell (where the site was the same) by 0.02 eV (1.3%), and more held layers by 0.03 eV (1.8%), where the percentages are of those energies' mean size.", "method": "Plane-wave PAW DFT. rev-vdW-DF2 made the structures and vibrations, from starts that learned potentials proposed, and r²SCAN+rVV10, optB88-vdW and RPBE are single points on those structures. optB88-vdW is close kin to rev-vdW-DF2, so their agreement shows little, and RPBE has no dispersion, so it binds large fragments too weakly. A star marks what is adsorbed. Each fragment is alone in its cell on a clean face, where a film that grows is crowded and rough. Energies are electronic, with no zero-point energy unless they say so. The slab is Co30Si60, with its lowest 54 atoms held, in a cell of 1.21 nm² by 22.5 Å, with a dipole correction. Its k-mesh is 2×2 shifted for structures and 3×3 shifted for energies, which are extrapolated from a Gaussian smearing of 0.2 eV. Each energy had a search for lower electronic states. rev-vdW-DF2's also tested for a magnet, and the other methods have spin only where it found one. Free molecules and solids were relaxed in rev-vdW-DF2 too, in cells and meshes of their own, and each method has one cutoff for them and the slab. Atoms count as bonded within 1.22 times the sum of their covalent radii plus 0.1 Å, and hollows of different stacking aren't told apart. Wavenumbers are with the slab held still, so by the reduced mass the stretch of a bond to one of its atoms is too low, by up to about half where that atom is much the lighter.", "search": "The learned potential PET-MAD relaxed 40 starts, which were made by docking it at random sites. It then tried 16 changes to the lowest. Another learned potential relaxed 96 more starts. DFT relaxed 5 of the proposed structures.", "known_errors": ["Against 9 binding energies of H, O and small molecules on Ru, Rh and Ir, derived from measurements, the mean absolute error was 0.33 eV (29% of the mean size) in rev-vdW-DF2, 0.49 (43%) in r²SCAN+rVV10, 0.33 (29%) in optB88-vdW and 0.29 (25%) in RPBE. In rev-vdW-DF2, all of them were too strong. RPBE's error is mostly that of NH₃ and two alkanes, which it binds too weakly or not at all. In rev-vdW-DF2, 7 differences between them of over 0.2 eV (0.61 on average) were 25% off, and 100% had the right sign. So rev-vdW-DF2 missed our pass mark (0.2 eV and 25%, with differences under 50% off and 85% right in sign). Trends between faces are barely tested. No measured case had a halogen, a precursor or a large ligand, or was on Mo or a compound.", "A random 75 early fragments were searched again, about three times as hard and from another seed. In rev-vdW-DF2 that found a state over 0.1 eV lower (3% of a mean formation energy) in 6 of them, by at most 0.8 eV. The larger ones among them had had about 50 to 65 starts on PET-MAD, where later ones have 112."], "formation_energy_eV": {"reaction": "CH4(g) + H2O(g) → CH2OH* + 1.5 H2(g)", "rev-vdW-DF2": 0.8, "r²SCAN+rVV10": 0.81, "optB88-vdW": 0.73, "RPBE": 1.57, "range": "0.84 eV, 86% of their mean size (0.08 eV without RPBE)", "signs": "agree"}, "in_rev-vdW-DF2": {"bonded": "C to 1 Si; O to 1 Si", "bonds_to_the_slab_Å": {"C1–Si(s)": [1.93], "O4–Si(s)": [1.96]}, "own_bonds_Å": {"C1–H2": 1.1, "C1–H3": 1.1, "C1–O4": 1.49, "O4–H5": 1.0}, "bader_charge_e": -0.75, "bader_charges_e": {"C1": -0.25, "H2": 0.05, "H3": 0.06, "O4": -1.17, "H5": 0.56}, "work_function_eV": {"clean": 5.09, "with_it": 4.72}, "largest_move_of_a_slab_atom_Å": 0.32, "poses_and_their_eV_above_it_on_the_structures_mesh": [["C to 1 Si; O to 1 Si", 0.0], ["C to 1 Si; O to 1 Si", 0.11], ["C to 1 Si; O to 1 Co", 0.23], ["C to 1 Si; O to 1 Co", 0.27], ["C to 1 Si", 0.43]], "structure_Å": "C1 0.00 0.00 1.70; H2 -0.34 -0.67 2.49; H3 -0.18 1.04 1.99; O4 1.48 -0.10 1.61; H5 1.75 -1.06 1.56; Si(s) -0.76 -0.38 -0.04; Si(s) 2.12 0.62 -0.10"}, "run_times": ["a search for a fragment's poses with the learned potential PET-MAD (95 atoms): 493 s on 16 vCPUs (Intel Xeon).", "relaxations with a learned potential, and not DFT (95 atoms): 15 s on one shared H100.", "rev-vdW-DF2 relaxation of a slab, 6 runs (90 to 95 atoms): 25 to 163 s each on 16 vCPUs (AMD EPYC, Intel Xeon).", "rev-vdW-DF2 single point on a slab, with a search for lower electronic states, 3 runs (90 to 95 atoms): 28 to 242 s each on 16 vCPUs (AMD EPYC).", "r²SCAN+rVV10 single point on a slab, with a search for lower electronic states, 2 runs (90 to 95 atoms): 140 to 234 s each on 16 vCPUs (AMD EPYC, Intel Xeon).", "optB88-vdW single point on a slab, with a search for lower electronic states, 2 runs (90 to 95 atoms): 36 to 46 s each on 16 vCPUs (AMD EPYC, Intel Xeon).", "RPBE single point on a slab, with a search for lower electronic states, 2 runs (90 to 95 atoms): 50 to 228 s each on 16 vCPUs (Intel Xeon).", "rev-vdW-DF2 force constants of an adsorbate by finite differences in the DFT code (95 atoms): 1,235 s on 16 vCPUs (Intel Xeon)."]}